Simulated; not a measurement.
{"formula": "Ag5Cr2F12", "space_group": "C2/m", "property": "band gap and magnetic moments under pressure", "method": {"name": "r²SCAN+U (U = 1 eV on Cr), from cells of slightly less and more volume with the shape and atoms relaxed, at 0 K", "program": "dft", "known_error": "In our tests of r²SCAN on nine mostly stiff crystals without moments, the gap's dE/d ln V was on average 1.0 eV from the measured one and its dE/dP 7 meV per GPa, though a soft crystal's error per GPa can be many times that, and those tests say nothing of a magnet's slopes."}, "notes": ["The remaining notes are on the crystal's structure and ground state.", "r²SCAN+U can choose the wrong magnetic order, or give one to a crystal that really has none."], "caution": "Some of these results are doubtful; see the notes after them.", "values": {"gap_slope_with_pressure_meV_per_GPa": -12.0, "gap_slope_with_log_volume_eV": 0.65, "least_direct_gap_slope_with_log_volume_eV": 0.32, "log_moment_slope_with_log_volume": 0.08, "hydrostatic_bulk_modulus_GPa": 53.7}, "structure": {"cell": {"a": 12.905, "b": 6.003, "c": 7.413, "beta": 108.7}, "sites": [["Ag", "2a", 0, 0, 0], ["Ag", "4i", 0.3014, 0, 0.6885], ["Ag", "4i", 0.2879, 0, 0.1035], ["Cr", "4h", 0, 0.2507, 0.5], ["F", "4i", -0.005, 0, 0.3326], ["F", "4i", 0.5047, 0, 0.6722], ["F", "8j", 0.131, 0.2361, 0.0569], ["F", "8j", 0.153, 0.2606, 0.5739]], "relaxed_in": "r²SCAN+U (U = 1 eV on Cr)", "starting_structure": "a calculated one from the Alexandria database"}, "ground_state": {"method": "r²SCAN+U", "program": "dft", "energy_above_hull_meV_per_atom": 51, "band_gap_eV": 0.61, "magnetic_order": "antiferromagnetic"}, "notes_on_the_results": {"notes": ["With 2% less and more volume (steps of 0.02 in ln V), and the shape and atoms relaxed, in the same magnetic order, the pressure changes by +1.14 and −1.01 GPa, which is a bulk modulus of 53.7 GPa. Each 1% of volume changes a by 0.04%, b by 0.14% and c by 0.69%, and the angles too.", "The r²SCAN+U gap changes by −13 meV when squeezed and by +13 meV when stretched, so dE/d ln V is 0.65 eV and dE/dP is −12.0 meV per GPa.", "The least direct gap changes by −6 meV when squeezed and by +7 meV when stretched, so its dE/d ln V is 0.32 eV and its dE/dP is −6.0 meV per GPa.", "The integral of the spin density's size, which is 0.38 μB per atom, changes by −0.17% when squeezed and by +0.16% when stretched, so d ln m/d ln V is 0.08.", "A slope of under 1 eV in the volume is within the method's error, so even its sign is unsure.", "The remaining notes are on the crystal's structure and ground state.", "The crystal has moments on Ag, which has no U, and in our tests on such compounds the gap in r²SCAN+U was typically a third of HSE06's."]}, "run_times": {"this_property": ["r²SCAN+U relaxation in a fixed cell, 11 runs (38 atoms, 80 k-points, spin-polarised): from 2.3 min (4 steps) to 4.0 min (5 steps) on 16 vCPUs (AMD EPYC), summing to 34 min.", "r²SCAN+U single point with band energies, 3 runs (38 atoms, 80 k-points, bands at 37 k-points, spin-polarised): 50 to 76 s each on 16 vCPUs (AMD EPYC), summing to 3.0 min.", "Together these used 10 vCPU-hours."]}}